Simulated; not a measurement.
{"formula": "Sc5MgAg3", "space_group": "P6_3/mcm", "property": "electric field gradients and quadrupole couplings", "method": {"name": "r²SCAN", "program": "dft", "known_error": "In our tests on 74 crystals, none a known magnet or with a U, 83 quadrupole couplings lay typically 10% from the measured ones, but small ones can be far off, and in four salts with nearly degenerate d orbitals Fe's Mössbauer splittings were mostly 1.6 to 3 times too large."}, "notes": ["The gradients are for atoms at rest. Vzz is the tensor's principal value of largest size. A coupling is the size of eQVzz/h, for the isotope's tabulated quadrupole moment Q (Stone, IAEA, INDC(NDS)-0833, 2021). A site's number counts its element's sites in the structure's order.", "The gradients are those of the magnetic state, whose order, uneven filling of the orbitals or slight distortion can give a site a gradient or an asymmetry that the structure's symmetry forbids. Where it makes a site's atoms differ, the largest is given. An NQR line leaves out the hyperfine field of that order, which would split it."], "caution": "Some of these results are doubtful; see the notes after them.", "values": {"sites": {"Sc1": {"Vzz_1e21_V_per_m2": -1.96, "asymmetry": 0.0, "Vzz_axis": "along c (towards a neighbouring Sc)", "isotope": "45Sc", "quadrupole_coupling_size_MHz": 10.4, "highest_NQR_line_MHz": 2.24}, "Sc2": {"Vzz_1e21_V_per_m2": -0.83, "asymmetry": 0.83, "Vzz_axis": "at right angles to c", "isotope": "45Sc", "quadrupole_coupling_size_MHz": 4.4, "highest_NQR_line_MHz": 0.874}, "Mg": {"Vzz_1e21_V_per_m2": -0.62, "asymmetry": 0.0, "isotope": "25Mg", "quadrupole_coupling_size_MHz": 2.98, "highest_NQR_line_MHz": 0.893}, "Ag": {"Vzz_1e21_V_per_m2": 6.27, "asymmetry": 0.94}}}, "structure": {"cell": {"a": 8.466, "c": 6.159}, "sites": [["Sc", "4d", "1/3", "2/3", 0], ["Sc", "6g", 0.3288, 0, 0.25], ["Mg", "2b", 0, 0, 0], ["Ag", "6g", 0.6573, 0, 0.25]], "relaxed_in": "r²SCAN", "starting_structure": "a calculated one from the Alexandria database"}, "ground_state": {"method": "r²SCAN", "program": "dft", "energy_above_hull_meV_per_atom": 63, "magnetic_order": "ferromagnetic", "kind_of_order_is_decided_in_this_method": false}, "notes_on_the_results": {"notes": ["At Mg and Ag, a coarser mesh of k-points may change the gradient by up to a quarter, or by 0.04 × 10²¹ V/m² where it is small.", "Where the asymmetry is near 1, Vzz's sign and axis say little.", "The remaining notes are on the crystal's structure and ground state.", "The magnetic order is undecided, since the lowest states are too close to rank with confidence. DFT often gives a metal weak moments that the real one lacks, so this one's may not be real."]}, "run_times": {"this_property": ["r²SCAN single point with electric field gradients, 2 runs (18 atoms, spin-polarised): 63 s (288 k-points) and 1.9 min (704 k-points) on 16 vCPUs (Intel Xeon)."]}}